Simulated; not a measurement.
{"formula": "Mg7Au2In", "space_group": "I4/mmm", "property": "Bader charges", "method": {"name": "r²SCAN, with Bader's analysis of the density", "program": "our DFT code", "known_error": "In our tests on over 100 crystals, our DFT code's and VASP's mean charges of an element differed by 0.01 e in the median, and by about 0.3 e at most, in perchlorates, where our DFT code's match a calculation with all the electrons."}, "notes": ["Sites are numbered by element in the order of the structure's list, and are given only where an element's atoms differ by 0.05 e or more.", "A Bader charge is not an oxidation state: in a salt it's usually smaller, and in an alloy it also counts how the atoms share the space.", "Our own script averages the atoms' charges, and gives any maximum of the density on a bond between two like atoms of a non-metal or metalloid to those atoms.", "Electrons between the atoms, as in an electride, count as an atom's unless the density has a maximum there.", "The values leave out spin–orbit coupling."], "values": {"mean_charges_e": {"Mg": 1.44, "Au": -3.49, "In": -3.09}, "charges_of_unlike_sites_e": {"Mg1": 1.3, "Mg2": 1.5, "Mg3": 1.44}, "mean_basin_volumes_Å3": {"Mg": 8.2, "Au": 53.0, "In": 54.1}}, "structure": {"cell": {"a": 4.554, "c": 20.948}, "sites": [["Mg", "2a", 0, 0, 0], ["Mg", "4d", 0, 0.5, 0.25], ["Mg", "8g", 0, 0.5, 0.1012], ["Au", "4e", 0, 0, 0.1717], ["In", "2b", 0, 0, 0.5]], "relaxed_in": "r²SCAN", "starting_structure": "a calculated one from the Alexandria database"}, "ground_state": {"method": "r²SCAN", "program": "our DFT code", "energy_above_hull_meV_per_atom": 26, "magnetic_order": "none"}, "run_times": {"this_property": ["Our DFT code, r²SCAN single point with Bader charges (10 atoms, 512 k-points): 26 s on 4 vCPUs (AMD EPYC)."]}}